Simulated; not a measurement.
{"formula": "ZnCrSF5", "space_group": "P1", "property": "surface energy and band edges", "of": {"face": "(0 1 1)", "terminations": ["F, with F at 0.18 Å and CrF at 0.45 Å beneath it as cut", "Zn, with F at 0.35 Å beneath it as cut"]}, "method": {"name": "r²SCAN+U (U = 1 eV on Cr) on a slab", "program": "dft"}, "notes": ["The cut breaks 7.0 Zn–F (1.93 to 1.96 Å) and 2.3 Cr–F (1.91 Å) bonds per nm², for the two new faces together.", "The slab's two sides differ, so its energy and stress are their means, and any pair of numbers is in the order of the terminations.", "With a U, the d or f electrons at a face may have several states, and no other was sought.", "The slab is bare and stoichiometric. A learned potential (PET-OMat) chose its cut.", "The remaining notes are on the crystal's structure and ground state.", "In our tests on five chlorides and bromides, the gap in r²SCAN with a U was up to 1.5 eV too narrow. We have tested no fluoride, whose gap may be several eV too narrow.", "r²SCAN+U can choose the wrong magnetic order, or give one to a crystal that really has none."], "caution": "Some of these results are doubtful; see the notes after them.", "values": {"mean_surface_energy_J_per_m2": null, "ionisation_energy_eV": null, "electron_affinity_eV": null}, "structure": {"cell": {"a": 6.148, "b": 6.894, "c": 7.156, "alpha": 62.41, "beta": 79.26, "gamma": 95.75}, "sites": [["Zn", "1a", 0, 0, 0], ["Zn", "1a", 0.4246, 0.3697, 0.3742], ["Cr", "1a", 0.9195, 0.4895, -0.0137], ["Cr", "1a", 0.9191, 0.4747, 0.4943], ["S", "1a", 0.2342, 0.0715, 0.3584], ["S", "1a", 0.3343, 0.177, 0.0483], ["F", "1a", 0.2426, 0.5816, 0.3863], ["F", "1a", 0.2197, 0.4447, 0.8927], ["F", "1a", 0.6333, 0.5423, 0.0818], ["F", "1a", 0.5989, 0.3447, 0.5787], ["F", "1a", 0.8579, 0.7472, 0.2931], ["F", "1a", 0.8826, 0.5793, 0.7012], ["F", "1a", 0.8085, 0.1845, 0.0739], ["F", "1a", 1.063, 0.7872, -0.1019], ["F", "1a", 0.9484, 0.3821, 0.2781], ["F", "1a", 0.9916, 0.2019, 0.692]], "relaxed_in": "r²SCAN+U (U = 1 eV on Cr)", "starting_structure": "a calculated one from the Alexandria database", "slab": {"atoms": 48, "thickness_A": 18.0, "surface_cell": {"a": 6.15, "b": 7.28, "gamma": 106.1}}}, "ground_state": {"method": "r²SCAN+U", "program": "dft", "energy_above_hull_meV_per_atom": 175, "magnetic_order": "ferrimagnetic"}, "notes_on_the_results": {"notes": ["As cut, the slab has an electric field inside, from a polar cut or from charge that passes between its sides, and it wasn't relaxed. Another termination of this face needn't have one. Such a field tilts a slab's levels, and makes its energy depend on its thickness. So its figures are unreliable, and none is given as a value.", "The remaining notes are on the crystal's structure and ground state.", "The crystal's relaxation moved far from the starting structure.", "Its opposed Cr moments are equal, as in an antiferromagnet, and it counts as ferrimagnetic only because no symmetry relates their sites."], "on_the_method": {"known_error": "None applies, since it gives no value."}}, "run_times": {"this_property": ["The learned potential PET-OMat, first guess at the structure, which DFT may not use (16 atoms): 15 s on 4 vCPUs (AMD EPYC).", "The learned potential PET-OMat, screening and relaxations of candidate slabs, 6 runs (at most 96 atoms): from 1.9 min (1 face) to 8.4 min (13 faces) on 16 vCPUs, summing to 21 min.", "r²SCAN+U single point, 41 runs (spin-polarised): from 13 s (16 atoms, 45 k-points) to 30 min (96 atoms, 36 k-points, cell with vacuum) on 16 vCPUs (AMD EPYC), summing to 3.5 h.", "r²SCAN+U single point (160 atoms, 35 k-points, spin-polarised, cell with vacuum): 27 min on 32 vCPUs (AMD EPYC).", "r²SCAN+U relaxation in a fixed cell, 3 runs (spin-polarised, cell with vacuum): from 1.7 min (48 atoms, 6 k-points, 7 steps) to 10 min (80 atoms, 30 k-points, 6 steps) on 16 vCPUs (AMD EPYC), summing to 15 min.", "r²SCAN+U single point with band energies, 2 runs (spin-polarised): 11 s (16 atoms, 36 k-points, bands at 1 k-point) and 16 min (80 atoms, 56 k-points, bands at 20 k-points, cell with vacuum) on 16 vCPUs (AMD EPYC).", "HSE06 single point with band energies (16 atoms, 36 k-points, bands at 4 k-points, spin-polarised): 56 s on 16 vCPUs (AMD EPYC).", "HSE06 single point (48 atoms, 9 k-points, spin-polarised, cell with vacuum): 7.1 min on 16 vCPUs (AMD EPYC).", "Together these used 86 vCPU-hours.", "These runs were for 12 cuts of its faces together."]}}